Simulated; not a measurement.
{"formula": "SrAl4O7", "space_group": "C2/c", "property": "point defect", "of": {"defect": "interstitial Sr"}, "method": {"name": "r²SCAN supercell at one k-point, searched from several starting structures in PBEsol, corrected for its size, and set against HSE06's band edges", "program": "VASP 6.6.1, with our DFT code for the band edges and the permittivity, and pydefect 0.10.1 for the correction", "known_error": "This sort of defect wasn't checked systematically, but donors' levels deeper than 0.1 eV were 0.4 eV from measured ones on average, and anion vacancies' 0.6 eV; formation energies were 0.5 eV off for Schottky and Frenkel pairs, nearly all in halides, and a like calculation of neutral oxygen vacancies was 0.8 eV off."}, "notes": ["Charges from +2 to 0 were calculated, in a supercell of 96 atoms whose images lie 10.6 Å apart. There, at one mean-value k-point, away from Γ, VASP relaxed six defect structures with PBEsol, and then, with r²SCAN, the best at each charge that the defect held. A relaxation stops, often at its first step in the second functional, once it is predicted to gain under 4 meV more in the first or 8 meV in the second, and that gain is counted. One that runs out of steps may have up to 50 meV left. The size correction (after Kumagai and Oba) uses a static permittivity of 5.8 to 9.1 by axis.", "Only its likeliest places were calculated, so a lower one may have been missed. Only the nearest neighbours are listed, so longer bonds may be left out. HSE06 often makes so wide a gap too narrow, by a few tenths of an eV or, in the widest, by over 2 eV, so levels may lie further from one edge or both than is given, and one just inside the true gap may be missed. The edges' error also passes into the formation energies of charged states, and of those with a shallow or localised carrier.", "The remaining notes are on the crystal's structure and ground state.", "The gap in r²SCAN is typically 20 to 30% too narrow, by our tests."], "caution": "Some of these results are doubtful; see the notes after them.", "values": {"host_band_gap_eV": 5.55, "stable_charges": [2, 1], "further_charges_may_be_stable": true, "transition_levels": [{"charges": "+2/+1", "above_valence_band_eV": null, "below_conduction_band_eV": null}], "formation_energy_with_fermi_level_at_valence_band_top_eV": {"+2": -5.6, "+1": null}, "formation_energy_with_fermi_level_in_mid_gap_eV": -0.05, "growth_for_these_energies": {"favours_the_defect": "most", "chemical_potentials_from_elements_at_0_K_eV": {"Sr": -1.27}, "in_equilibrium_with": ["the phases into which the crystal would decompose, in its place", "solid SrAl₁₂O₁₉ from the Materials Project", "solid Sr₄Al₁₄O₂₅ from the Materials Project", "solid SrAl₄ from the Materials Project"]}, "opposite_growth": {"chemical_potentials_from_elements_at_0_K_eV": {"Sr": -5.7}, "in_equilibrium_with": ["the phases into which the crystal would decompose, in its place", "O₂ gas at 1000 K and 1 bar", "solid SrAl₁₂O₁₉ from the Materials Project", "solid Sr₄Al₁₄O₂₅ from the Materials Project"], "adds_to_formation_energy_eV": 4.42}, "unpaired_electrons": {"+2": 0, "+1": 1}}, "structure": {"cell": {"a": 13.059, "b": 9.03, "c": 5.549, "beta": 106.18}, "sites": [["Sr", "4e", 0, 0.1894, 0.25], ["Al", "8f", 0.1215, 0.4402, 0.7654], ["Al", "8f", 0.1685, 0.0867, 0.7942], ["O", "4e", 0, 0.475, 0.25], ["O", "8f", 0.119, 0.0377, 0.045], ["O", "8f", 0.1249, 0.259, 0.6704], ["O", "8f", 0.1903, 0.445, 0.0971]], "relaxed_in": "r²SCAN", "starting_structure": "a measured one from the Crystallography Open Database"}, "ground_state": {"method": "r²SCAN", "program": "our DFT code", "energy_above_hull_meV_per_atom": 13, "magnetic_order": "none"}, "notes_on_the_results": {"notes": ["Aligned by the mean electrostatic potential, HSE06's valence-band top lies 0.84 eV below r²SCAN's, and its conduction-band bottom 0.23 eV above r²SCAN's, whose gap is 4.48 eV with the supercell's settings. Unless it is said below, a deep level stays put while those edges move, so its depth changes by that edge's shift.", "It isn't known whether the defect can turn negative.", "At a charge of +2, it has 6 O at 2.37 to 2.68 Å. At a charge of +1 the defect has the localised electron. 30% of its orbital is on one Sr, with 9% on another Sr and 6% on one O nearby. The first Sr's 8 bonds to O, of 2.37 to 3.10 Å, change by between −0.57 and +1.12 Å. The Sr moves 0.95 Å relative to those neighbours.", "These energies put the crystal 13 meV per atom above its competing phases of other formulas, which is within the functional's error, so it is taken as level with them, which narrows the chemical potentials' range or fixes them. From its element at 0 K, whatever else that would form, it costs 1.27 eV less.", "The following capture's numbers are only for information, and aren't settled, since the energy of one of its two charges isn't. At a charge of +1 the defect can capture a hole from the valence-band top, which frees 5.07 eV. The atoms then move, by 10.1 amu^½ Å in mass-weighted distance, and give 1.10 eV to phonons, so the emission peaks at 3.98 eV. Of that relaxation, 0.47 eV is the correction for the cell's size, mostly for the ions' polarisation beyond it. The motion and its forces are only those within the cell. By the forces that set off that motion, the phonons' mean energy is 60 meV, and so the Huang–Rhys factor is 18. That makes the band 0.61 eV wide at half its height in the cold, and 0.67 eV at 300 K. The two states' parabolas cross 3.6 eV up, which is the classical barrier to capture without light. Any error in HSE06's gap passes into these energies.", "At a charge of +1 the electron is loosely trapped. In our tests such ones came out up to 1.1 eV deeper than in HSE06, so that charge's energy and levels aren't settled. Whether a charge more negative than +1 is stable isn't known, since that turns on an energy that this method can't give.", "These numbers aren't settled, and are only for information. With the Fermi level at the valence-band top, the formation energy came out at −0.52 eV at a charge of +1 and 4.90 eV or less at 0. A bound isn't a run's energy, but that of the next charge with a weakly bound carrier added. A localised carrier's energy is from an orbital of the distorted cell without it, and moves with its band edge from r²SCAN to HSE06. Counted from the valence-band top, the runs put the level (+2/+1) at 5.07 eV.", "O₂ is taken as no richer than at 1000 K and 1 bar, and all else is at 0 K. With the Fermi level less than 2.80 eV above the valence-band top its energy is below zero, so it would form until it had pushed the Fermi level back."]}, "run_times": {"this_property": ["Our DFT code, r²SCAN single point (24 atoms, 32 k-points): 7 s on 4 vCPUs (AMD EPYC 9R45).", "Our DFT code, HSE06 single point (24 atoms, 24 k-points): 47 s on 16 vCPUs (AMD EPYC).", "Our DFT code, r²SCAN single point with band energies (24 atoms, 60 k-points, bands at 4 k-points): 12 s on 4 vCPUs (AMD EPYC).", "Our DFT code, r²SCAN DFPT Γ-point phonons, permittivity and Born charges with their ground state (24 atoms, 32 k-points, further k-points of its own for the field's response): 2.1 min on 4 vCPUs (Intel Xeon 6975P-C).", "pydefect, finite-size charge corrections, 8 runs: 2 to 7 s each on 4 vCPUs, summing to 24 s.", "Its runs, timed or not, include those on the perfect crystal, and any on an element, but not those behind its hull of competing phases."]}}